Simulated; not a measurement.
{"property": "adsorption energy", "adsorbate": "MoCl5", "adsorbate_name": "molybdenum pentachloride", "adsorbate_formula": "Cl5Mo", "surface": "bare monoclinic HfO₂(-111)", "series": ["Adsorption of compounds of Mo on bare monoclinic HfO₂(-111), changing the ligands", "Adsorption of the compounds MCl5 on bare monoclinic HfO₂(-111), changing the central atom M", "Adsorption of MoCl5 on bare oxides, changing the oxide", "Adsorption of MoCl5 on monoclinic HfO₂(-111), changing how the surface is ended"], "definition": "The energy of the slab with one adsorbate, less those of the relaxed clean slab and the free adsorbate, so that a negative one means binding. It has no zero-point, thermal or spin–orbit term.", "method": "Plane-wave PAW DFT, with a dipole correction and Gaussian smearing of 0.01 eV, extrapolated to none. r²SCAN+rVV10 relaxed the slabs at a cutoff of 570 eV with the Γ point. rev-vdW-DF2, RPBE-D3, HSE06-D3 and ωB97M-V are self-consistent single points on those structures, at 510 eV (570 for ωB97M-V). D3 is the dftd3 library's, with zero damping for RPBE and Becke–Johnson damping for HSE06. The free adsorbate is in a box, at Γ. The DFT code's cutoffs are the middle of a smooth edge, and its single points have its search for lower electronic states. Its runs with the adsorbate are spin-polarised, with the total moment held.", "slab": "The slab was cut from the bulk crystal, with 3 trilayers, of which the lowest is held. Its back is bare and relaxed. Its cell has 72 O and 36 Hf, and one adsorbate on one side, which is 0.76 per nm².", "search": "The learned potential PET-MAD with D3 and another learned potential proposed poses from 208 starts and 48 further moves. DFT took a few steps in 13 trials, and went on to relax 4. The search was for the whole molecule, and didn't look for its reactions, whose products may lie much lower. Starts were put in contact, so a barrier may lie between the gas and a structure here.", "known_errors": "Against 25 measured energies of small molecules on bare MgO, TiO₂ and ZnO, r²SCAN+rVV10 passed our check. It missed them by 0.12 eV on average (20% of their mean), always binding too strongly, and changes between like cases by 0.08 eV (23%). The other methods' errors in the energies were 9% in rev-vdW-DF2, 17% in RPBE-D3, 24% in HSE06-D3 and 19% in ωB97M-V. None of those adsorbates had Cl or Mo, so this case counts as unchecked. In 76 adsorptions of molecules on silicon and, less often, its oxide and nitride, mostly weak ones, the mean differences from our values corrected to CCSD(T) were 8% (0.05 eV) for r²SCAN+rVV10, 10% for rev-vdW-DF2, 12% for ωB97M-V, 15% for RPBE-D3 and 17% for HSE06-D3. In 70 random cases, two searches that were at least as thorough as this one differed by over 0.05 eV in five (by up to 1.2 eV, or about 50%), and in a sixth only one of them found a minimum with the molecule whole. So a lower structure is missed in a few per cent or more. In 25 cases, 1.3 to 2 times the area moved the energy by 0.02 eV on average (1%), and 0.19 at most. In 27 cases on nine crystalline faces, a slab half as thick again moved it by 0.01 eV on average (1%) and 0.08 at most, but on rutile TiO₂(110) the thickness moved it by up to 0.3 eV (12%).", "adsorption_energy_eV": {"r²SCAN+rVV10": -3.59, "rev-vdW-DF2": -3.02, "RPBE-D3": -2.89, "HSE06-D3": -3.81, "ωB97M-V": -3.83}, "agreement": "The 5 functionals agree on the sign. They span 0.94 eV, or 26% of r²SCAN+rVV10's value.", "lower_product_from_another_start": {"about": "So in r²SCAN+rVV10 the whole adsorbate is at best metastable. The barrier to this wasn't calculated and may be high, and other products may lie lower.", "binding": "It is split into Cl4Mo (bonded to the surface's Hf and O) and Cl (bonded to the surface's Hf). Within the adsorbate 1 Mo–Cl bond opened. Within the slab 3 Hf–O bonds opened and 2 Hf–O bonds formed.", "energy_from_the_same_zero_eV": {"r²SCAN+rVV10": -4.79, "rev-vdW-DF2": -4.08, "RPBE-D3": -3.86, "HSE06-D3": -5.06, "ωB97M-V": -5.19}}, "log10_of_the_desorption_rate_per_s": {"about": "Only an estimate, which takes the binding energy for the barrier. Its prefactor of 1e16 per second is assumed, and could be off by two or three powers of ten. Each 0.1 eV of error in the energy is about another, and r²SCAN+rVV10 mostly binds too strongly, so the true rate is probably higher, and may lie outside the range. A reaction may come first.", "150 °C": {"r²SCAN+rVV10": -27, "range_over_the_functionals": [-30, -18]}, "300 °C": {"r²SCAN+rVV10": -16, "range_over_the_functionals": [-18, -9]}}, "in_r²SCAN+rVV10": {"geometry": {"about": "A bond here is a distance within 0.4 Å of the sum of two covalent radii, or 0.3 Å with H.", "binding": "Its Mo is bonded to 1 O of the surface; 2 of its Cl are each bonded to 1 Hf of the surface.", "bonds_to_the_surface": {"adsorbate Mo (which had bonds to 5 Cl) to surface O (which had bonds to 2 Hf)": {"ang": [1.8], "bond_index_ICOBI": [1.21]}, "adsorbate Cl (which had bonds to 1 Mo) to surface Hf (which had bonds to 6 O)": {"ang": [2.64, 2.64], "bond_index_ICOBI": [0.42, 0.47]}}, "height_of_its_lowest_Cl_over_the_outermost_O_ang": 1.42, "its_most_changed_bonds_free_and_adsorbed_ang": {"Mo–Cl": [[2.235, 2.495], [2.306, 2.548], [2.222, 2.302], [2.307, 2.375]]}, "largest_move_in_the_slab_but_for_H_ang": {"O": 0.33}, "shortest_distance_to_its_periodic_images_ang": 7.6}, "parts_of_the_energy_eV": {"straining_the_slab": 2.14, "straining_the_adsorbate": 1.76, "joining_the_two_in_those_shapes": -7.49}, "rVV10's_term_within_the_whole_eV": -0.69, "bader_charges_e": {"net_on_the_adsorbate's_atoms": -0.43, "at_its_closest_bonds_before_and_after": {"adsorbate Mo (which had bonds to 5 Cl)": [2.08, 2.25], "surface O (which had bonds to 2 Hf)": [-1.25, -1.09], "adsorbate Cl (which had bonds to 1 Mo)": [-0.39, -0.61], "surface Hf (which had bonds to 6 O)": [2.69, 2.71]}}, "dipole_of_the_free_adsorbate_debye": 0.6, "shift_of_the_vacuum_level_on_adsorption_eV": 0.74, "moments_muB": {"free_adsorbate": 1.0, "clean_slab": 0.0, "slab_with_the_adsorbate": 1.0, "of_which_on_the_adsorbate_by_hirshfeld": 1.03}, "vibrations": {"about": "Harmonic and unscaled. The slab is fixed but for atoms bonded to the adsorbate (unless 6.5 or more times as heavy as their partner), so some modes are partly the slab's. The zero-point change is with all of it fixed. The adsorbed list has only modes with over 12% of their kinetic energy on the adsorbate, so it may lack the Mo–O stretching against the surface, in which mostly the slab's lighter atom moves. Modes against the surface are rough, and those under 100 cm⁻¹ aren't listed.", "free_per_cm": [442, 415, 394, 383, 321, 184, 177, 175, 147, 123], "adsorbed_per_cm": [429, 402, 360, 310, 303, 254, 246, 234, 214, 196, 183, 178, 173, 162, 151, 148, 138, 115, 110], "change_of_zero_point_energy_on_adsorption_eV": 0.03}, "other_relaxed_structures": [{"binding": "Its Mo is bonded to 1 O of the surface; 2 of its Cl are each bonded to 1 Hf of the surface.", "closest_bonds": ["adsorbate Mo (which had bonds to 5 Cl) to surface O (which had bonds to 2 Hf), 1.80 Å", "adsorbate Cl (which had bonds to 1 Mo) to surface Hf (which had bonds to 6 O), 2.58 Å"], "energy_from_the_same_zero_eV": -3.52}], "structure": {"about": "In Å, from the slab's nearest atom, with z along the outward normal.", "cell_ang": [[11.87, 0.0, 0.0], [-4.945, 11.033, 0.0], [0.0, 0.0, 30.0]], "adsorbate": ["Mo 0.08 -0.57 1.71", "Cl -1.65 -2.34 1.39", "Cl -1.74 1.22 1.68", "Cl 1.54 -2.40 1.36", "Cl 1.82 0.84 2.23", "Cl -0.50 -0.73 3.90"], "nearest_atoms_of_the_slab": ["O 0.00 0.00 0.00", "Hf -2.17 -2.72 -1.17", "Hf -1.70 1.25 -0.97", "O -2.75 -0.62 -0.76", "O 2.91 -0.58 -0.64", "O -2.72 3.11 -0.59", "O 2.89 -4.40 -0.71", "O -0.16 -2.14 -1.47", "O -3.37 -4.31 -0.56", "Hf 0.97 -3.95 -1.50", "O -0.93 -4.48 -1.03", "O -0.26 2.79 -0.96", "Hf 4.07 -2.50 -0.95", "Hf 1.16 -0.60 -1.74", "O 2.22 -2.40 -2.26"]}}, "orbital_levels_from_the_vacuum_eV": {"about": "A thin slab's edges differ from a thick crystal's, and may be those of either face. An empty level within 1.2 eV of the vacuum is left out.", "r²SCAN+rVV10": {"clean_slab_over_the_whole_zone": {"highest_filled": -6.84, "lowest_empty": -2.36}, "free_adsorbate": {"highest_filled": -6.44, "lowest_empty": -5.95}, "clean_slab_on_the_mesh": {"highest_filled": -6.86, "lowest_empty": -2.3}, "with_the_adsorbate_on_the_mesh": {"highest_filled": -6.86, "lowest_empty": -5.66, "shares_of_those_on_the_adsorbate": [0.96, 0.8]}}, "HSE06": {"clean_slab_over_the_whole_zone": {"highest_filled": -7.52, "lowest_empty": -1.91}, "free_adsorbate": {"highest_filled": -7.36, "lowest_empty": -5.7}, "with_the_adsorbate_on_the_mesh": {"highest_filled": -7.75, "lowest_empty": -5.35, "shares_of_those_on_the_adsorbate": [0.96, 0.82]}}}, "runs_below": "They are those on the slab with its adsorbate, and any that ran out of memory. The references' had like inputs, and are left out with their warnings. The first steps were stopped after six on purpose, which the DFT code can call a failure.", "run_times": ["relaxations with a learned potential, and not DFT (114 atoms): 10 s on one shared H100.", "search for poses with the learned potential PET-MAD-S 1.6.0 and D3 (114 atoms): 994 s on 16 vCPUs (AMD EPYC).", "r²SCAN+rVV10 first steps from several poses in the DFT code, 4 runs (114 atoms): 605 to 1,415 s each on 8 vCPUs (AMD EPYC).", "r²SCAN+rVV10 relaxation, 3 runs (114 atoms): 316 to 804 s each on 8 vCPUs (AMD EPYC).", "run in the DFT code that needed more memory: 175 s on 8 vCPUs (AMD EPYC).", "r²SCAN+rVV10 forces at displaced structures, for vibrations, in the DFT code (114 atoms): 3,255 s on 16 vCPUs (AMD EPYC).", "r²SCAN+rVV10 single point, 3 runs (114 atoms): 414 to 796 s each on 8 vCPUs (AMD EPYC).", "rev-vdW-DF2 and RPBE single points, 2 runs (114 atoms): 391 to 425 s each on 8 vCPUs (AMD EPYC).", "HSE06 single point, 2 runs (114 atoms): 34 to 41 s each on one H200.", "ωB97M-V single point, 2 runs (114 atoms): 91 to 95 s each on one H200."]}